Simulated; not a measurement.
{"formula": "C14H6AgN7O3", "space_group": "Cm", "property": "electric field gradients and quadrupole couplings", "method": {"name": "r²SCAN+rVV10", "program": "dft", "known_error": "In our tests on 74 crystals, 83 quadrupole couplings of various elements lay typically 10% from the measured ones, and within 25% four times in five, though small ones can be far off."}, "notes": ["The gradients are for atoms at rest. Vzz is the tensor's principal value of largest size. A coupling is the size of eQVzz/h, for the isotope's tabulated quadrupole moment Q (Stone, IAEA, INDC(NDS)-0833, 2021). A site's number counts its element's sites in the structure's order.", "Our tests had no ²H, and no ¹⁴N in a molecule. Where water or a CH₃, NH₃ or NH₄ group turns, a measured coupling is an average, and can be far smaller.", "The remaining notes are on the crystal's structure and ground state.", "r²SCAN+rVV10 puts Cu's and Ag's filled d levels too high, so such a compound's gap is typically 0.6 to 1.1 eV too narrow, and can close."], "caution": "Some of these results are doubtful; see the notes after them.", "values": {"sites": {"Ag": {"Vzz_1e21_V_per_m2": -5.82, "asymmetry": 0.46}, "C1": {"Vzz_1e21_V_per_m2": -1.84, "asymmetry": 0.29}, "C2": {"Vzz_1e21_V_per_m2": 3.35, "asymmetry": 0.73}, "C3": {"Vzz_1e21_V_per_m2": -3.35, "asymmetry": 0.04}, "C4": {"Vzz_1e21_V_per_m2": 3.38, "asymmetry": 0.35}, "C5": {"Vzz_1e21_V_per_m2": 3.47, "asymmetry": 0.73}, "C6": {"Vzz_1e21_V_per_m2": -3.35, "asymmetry": 0.06}, "C7": {"Vzz_1e21_V_per_m2": -2.26, "asymmetry": 0.7}, "O1": {"Vzz_1e21_V_per_m2": 21.7, "asymmetry": 0.66, "isotope": "17O", "quadrupole_coupling_size_MHz": 13.5, "highest_NQR_line_MHz": 3.77}, "O2": {"Vzz_1e21_V_per_m2": 21.1, "asymmetry": 0.89, "isotope": "17O", "quadrupole_coupling_size_MHz": 13.1, "highest_NQR_line_MHz": 3.52}, "O3": {"Vzz_1e21_V_per_m2": 21.5, "asymmetry": 0.77, "isotope": "17O", "quadrupole_coupling_size_MHz": 13.3, "highest_NQR_line_MHz": 3.66}, "N1": {"Vzz_1e21_V_per_m2": 0.34, "asymmetry": 0.94, "Vzz_axis": "towards a neighbouring O", "isotope": "14N", "quadrupole_coupling_size_MHz": 0.166, "highest_NQR_line_MHz": 0.163}, "N2": {"Vzz_1e21_V_per_m2": -8.45, "asymmetry": 0.04, "Vzz_axis": "towards a neighbouring C", "isotope": "14N", "quadrupole_coupling_size_MHz": 4.18, "highest_NQR_line_MHz": 3.18}, "N3": {"Vzz_1e21_V_per_m2": -8.31, "asymmetry": 0.12, "Vzz_axis": "towards a neighbouring C", "isotope": "14N", "quadrupole_coupling_size_MHz": 4.11, "highest_NQR_line_MHz": 3.21}, "N4": {"Vzz_1e21_V_per_m2": -7.94, "asymmetry": 0.32, "Vzz_axis": "at 60° to its shortest bond (to C)", "isotope": "14N", "quadrupole_coupling_size_MHz": 3.92, "highest_NQR_line_MHz": 3.26}, "H1": {"Vzz_1e21_V_per_m2": 2.74, "asymmetry": 0.05, "isotope": "2H", "quadrupole_coupling_size_MHz": 0.189, "highest_NQR_line_MHz": 0.144}, "H2": {"Vzz_1e21_V_per_m2": 2.77, "asymmetry": 0.06, "isotope": "2H", "quadrupole_coupling_size_MHz": 0.191, "highest_NQR_line_MHz": 0.146}, "H3": {"Vzz_1e21_V_per_m2": 2.65, "asymmetry": 0.09, "isotope": "2H", "quadrupole_coupling_size_MHz": 0.183, "highest_NQR_line_MHz": 0.141}}}, "structure": {"cell": {"a": 7.266, "b": 24.226, "c": 5.238, "beta": 127.97}, "sites": [["Ag", "2a", 0.0185, 0, -0.0064], ["C", "4b", 0.0738, 0.1332, 0.6263], ["C", "4b", 0.1106, 0.0889, 0.4927], ["C", "4b", 0.2311, 0.1426, 0.9651], ["C", "4b", 0.2347, 0.3433, 0.0882], ["C", "4b", 0.2828, 0.3892, 0.9803], ["C", "4b", 0.3379, 0.2865, 0.5468], ["C", "4b", 0.3812, 0.3319, 0.4183], ["O", "2a", 0.3621, 0, 0.0304], ["O", "2a", 0.5057, 0, 0.5379], ["O", "2a", 0.7374, 0, 0.4057], ["N", "2a", 0.5358, 0, 0.3277], ["N", "4b", 0.3043, 0.2507, 0.659], ["N", "4b", 0.3605, 0.1495, 0.2419], ["N", "4b", 0.4667, 0.4221, 0.1768], ["H", "4b", 0.0866, 0.3172, 0.919], ["H", "4b", 0.1692, 0.3998, 0.7254], ["H", "4b", 0.2589, 0.0616, 0.6458]], "relaxed_in": "r²SCAN+rVV10", "starting_structure": "a measured one from the Crystallography Open Database"}, "ground_state": {"method": "r²SCAN+rVV10", "program": "dft", "energy_above_hull_meV_per_atom": 475, "magnetic_order": "none"}, "notes_on_the_results": {"notes": ["By Löwdin's projections, N2's p orbital along the axis of Vzz holds 1.50 electrons, and the two across it 1.09 each on average; N3's p orbital along the axis of Vzz holds 1.49 electrons, and the two across it 1.10 each on average; N4's p orbital along the axis of Vzz holds 1.59 electrons, and the two across it 1.16 each on average. These counts move charge from anions to cations, so they compare only between sites with like neighbours, and to about 0.03 electron. In our tests such counts followed large changes of a gradient, but not always those of about 10%.", "Where the asymmetry is near 1, Vzz's sign and axis say little.", "The remaining notes are on the crystal's structure and ground state.", "Its volume ends 5% smaller than in the measured structure from which it began. The calculation leaves out thermal and zero-point expansion."]}, "run_times": {"this_property": ["r²SCAN+rVV10 single point with electric field gradients (31 atoms, 112 k-points): 22 s on 16 vCPUs (AMD EPYC).", "r²SCAN+rVV10 single point (31 atoms, 112 k-points): 34 s on 16 vCPUs (AMD EPYC).", "Together these used 15 vCPU-minutes."]}}